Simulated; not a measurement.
{"title": "First ligand exchange, on amorphous InGaZnO₄ with 6.9 OH per nm²: SiH₃(NSi₂H₆) binds at O–H and loses NSi₂H₆ as disilazane", "sort": "first ligand exchange", "process": "Steps of this sort occur in a precursor's half-cycle of atomic layer deposition. These molecules and this surface are one of many combinations that were calculated for comparison, and need not be a working process.", "equation": "O–H* + SiH₃(NSi₂H₆) → O–SiH₃* + disilazane", "notation": "A star marks what is bound to the surface. NSi₂H₆ is disilylamido.", "surface": "amorphous InGaZnO₄ with 6.9 OH per nm²", "molecules": ["SiH₃(NSi₂H₆), trisilylamine (TSA)", "disilazane"], "series": [{"series": "on several surfaces: SiH₃(NSi₂H₆) binds at X–H and loses NSi₂H₆ as disilazane", "what_changes": "the surface", "here": "amorphous InGaZnO₄ with 6.9 OH per nm²"}, {"series": "on amorphous InGaZnO₄ with 6.9 OH per nm²: SiH₃L binds at O–H and loses L as HL", "what_changes": "the ligand L", "here": "NSi₂H₆"}], "method": {"slab": "The slab was cut from a glass that the learned potential PET-MAD-S 1.6 quenched from the melt, and that r²SCAN+rVV10 relaxed to zero stress. Its lower part is held, and carries three split water molecules. That potential placed the water, and annealed the slab, and r²SCAN+rVV10 then chose among several forms. This is one patch of 1.2 nm² of one glass, whose sites differ from each other and from other patches'. For this record DFT relaxed all but the 49 held atoms of the slab's 105 (Ga₁₂In₁₂Zn₁₂H₁₄O₅₅), in a periodic cell of 10.83 by 10.76 Å at 88° (1.16 nm²) that is 30 Å high. Any DFT that went into making the slab beforehand, as for its lattice constants, was done in our DFT code, another plane-wave PAW code.", "dft": "Plane-wave PAW DFT in VASP 6.6.1, with a cutoff of 500 eV, the Γ point alone, Gaussian smearing of 0.01 eV and a dipole correction. Each gas is one molecule in a box, at the same cutoff. The PAW datasets are VASP's Ga_d, H_GW, In_d, N_GW_new, O_GW_new, Si and Zn_GW, whose projectors are applied in real space on slabs. Structures were converged on r²SCAN+rVV10's own forces, to 0.03 eV/Å unless a doubt says otherwise, by our optimiser, in which a learned potential only chooses the next point. Each energy is then a single point from a fresh start, with its total moment held at a whole number. Where a closed shell on a slab had orbitals that polarise easily, or a narrow gap, a start with opposed moments was tried too, and a triplet if that won, if the gap was narrow or, in r²SCAN+rVV10, if one atom had filled and empty levels close together. A molecule with a small gap was tried at other total moments. Other methods began from r²SCAN+rVV10's moments, and on a slab kept an open shell's total. The lowest state is given, and that search can miss a lower one. The values in HSE06-D3(BJ), rev-vdW-DF2 and RPBE are such single points on r²SCAN+rVV10's structures, and not those methods' own minima or saddles. RPBE has no dispersion term, so can put a state that dispersion binds, as it does a large adsorbed molecule, far too high. Short launches in RPBE start each run, seed its spins, and print the charges of r²SCAN+rVV10's orbitals, which they then hold still. Their energies and forces, of which VASP can warn, aren't used.", "search": "Paths were searched with the potential PET-MAD (PET-MAD-S 1.6, learned from r²SCAN without spin), with D3(BJ) added. From 11 choices of reacting atoms it relaxed 336 poses with the bonds half made, tried to climb from 48 of them to saddles, and drove the bonds from 30 other starts, and found 46 paths, repeats included. The choices were of these sorts: at an OH bonded to one Ga, with that group's own hydrogen; at an OH bonded to two Zn, with that group's own hydrogen; at an OH bonded to one Ga and one In, with that group's own hydrogen; at an OH bonded to one Ga, with the proton of a neighbour, an OH bonded to one Ga; at an OH bonded to two Zn, with the proton of a neighbour, an OH bonded to one In and one Zn; at an OH bonded to one Ga, with the proton of a neighbour, an OH bonded to two Zn; at an OH bonded to one Ga and one In, with the proton of a neighbour, an OH bonded to one Ga and one In. A second learned potential made 180 further searches for saddles and relaxed 200 poses of the adsorbed gas. The path that is given began as the second potential's proposal. 9 of the lowest paths were then tried in DFT. The record gives one that runs downhill from the gas if there is one, and otherwise the lowest, preferring those without side reactions. Each saddle has a negative curvature in DFT, and was followed down on both sides. A lower path, or another reaction altogether, may exist. Any barrier between the gas and the path's start wasn't searched for in DFT.", "zero_point_terms": "They are harmonic, from the vibrations of 15 atoms at and around the reacting bonds, with all the others held. Each is for r²SCAN+rVV10's own states, and needn't suit a method whose value is between others. None is given for a value whose free molecule isn't wholly among those atoms. DFT's are from central differences of 0.03 Å, which soften the turning of an X–H, so that a free H₂'s or HF's reads up to about 200i cm⁻¹. "}, "known_errors": ["This sort of step missed our check against measurements. Against 4 measured apparent activation energies, of silanes with silica's OH and of water with Al–CH₃, with zero-point terms added, r²SCAN+rVV10 was off by 0.27 eV on average (31% of their mean size), and too low in 2. On the same structures the error was 0.26 eV (30%) in HSE06-D3(BJ), 0.28 eV (33%) in rev-vdW-DF2, 0.48 eV (56%) in RPBE. Of 5 differences over 0.3 eV between those cases, r²SCAN+rVV10 had the right sign in 3, and was off by 0.45 eV (55%) on average. One reference was measured in supercritical CO₂, and one is our slope through two measured rates. No barrier of a metal precursor, or on a nitride, was checked. As a rough test of energies, one molecule's ligand exchanges in r²SCAN+rVV10 released this share of a whole cycle's measured heat, which includes the film's condensation: 72% for Al₂O₃. These checks, and any counts of repeated searches, are from calculations in our DFT code, another code. On our DFT code's structures for 81 cases, VASP's barriers and energies differed from that code's by a mean 0.016 eV in r²SCAN+rVV10 (1.4% of their mean size), by 0.009 eV or less in HSE06-D3(BJ) and RPBE (under 1%), and by 0.031 eV in rev-vdW-DF2 (3%). In the 38 quickest of 64 cases that were repeated whole, r²SCAN+rVV10's values differed by a median 0.013 eV (1%). But three of those searches ended with another path or site, and had values up to fourfold, or 1.5 eV, apart.", "In 97 random steps of this kind, searched with one potential, a second search with twice the tries found a path more than 0.1 eV lower, or one with no barrier, in 16, where barriers averaged 0.9 eV. Three slower ones hadn't ended, and neither search can find a mechanism that wasn't among its routes.", "In our DFT code, a finer k-mesh moved barriers and reaction energies by under 0.01 eV on average (under 1%), and by 0.17 eV at most.", "Energies are electronic ones, extrapolated to no smearing, with no zero-point, thermal or entropy terms and no spin–orbit coupling. They hold for this slab and coverage, and the slab's size wasn't varied for this case."], "doubts": ["Some of these results are doubtful; see the notes after them."], "reacting_bonds": {"site_and_mechanism": "at an OH bonded to two Zn, with the proton of a neighbour, an OH bonded to one In and one Zn", "bonds_to_form": ["H101–N111", "Si106–O94"], "bonds_to_break": ["O100–H101"], "pairs_that_the_search_drew_together": ["H95–O100"], "bonds_free_to_break_or_stay": ["Si106–N111", "O94–H95"]}, "outcome": "One saddle was found on the path.", "values": [{"quantity": "barrier", "definition": "The energy of the saddle less that of the adsorbed complex. The path itself starts 0.15 eV above the latter, and no barrier between those two was calculated.", "eV": {"r²SCAN+rVV10": 0.86, "HSE06-D3(BJ)": 0.91, "rev-vdW-DF2": 0.68, "RPBE": 0.35}, "agreement": "The slab's 3 methods with dispersion span 0.23 eV, or 27% of r²SCAN+rVV10's value.", "zero_point_term_to_add_eV": {"r²SCAN+rVV10": -0.07}}, {"quantity": "saddle's energy from the gas", "definition": "The energy of the saddle less that of the reactants apart. It's negative where the saddle lies below the gas's level.", "eV": {"r²SCAN+rVV10": -0.03, "HSE06-D3(BJ)": -0.12, "rev-vdW-DF2": -0.04, "RPBE": 0.99}, "agreement": "The slab's 3 methods with dispersion agree on the sign, and span 0.09 eV."}, {"quantity": "reverse barrier", "definition": "The energy of the saddle less that of the path's end.", "eV": {"r²SCAN+rVV10": 1.2, "HSE06-D3(BJ)": 1.17, "rev-vdW-DF2": 0.98, "RPBE": 0.88}, "agreement": "The slab's 3 methods with dispersion span 0.22 eV, or 18% of r²SCAN+rVV10's value.", "zero_point_term_to_add_eV": {"r²SCAN+rVV10": -0.08}}, {"quantity": "largest rise", "definition": "Each method's own largest rise from one state to a later one, between the reactants and the products, among the states that it calculated. In r²SCAN+rVV10 it's from the adsorbed complex to the saddle.", "eV": {"r²SCAN+rVV10": 0.86, "HSE06-D3(BJ)": 0.91, "rev-vdW-DF2": 0.68, "RPBE": 0.99}, "agreement": "The slab's 3 methods with dispersion span 0.23 eV, or 27% of r²SCAN+rVV10's value.", "zero_point_term_to_add_eV": {"r²SCAN+rVV10": -0.07}}, {"quantity": "adsorption energy", "definition": "The energy of the adsorbed complex less that of the reactants apart. It's negative where the gas binds, before it reacts. Places near the reacting sites were searched, and DFT also began from the lowest pose of a separate search over the whole face.", "eV": {"r²SCAN+rVV10": -0.89, "HSE06-D3(BJ)": -1.03, "rev-vdW-DF2": -0.71, "RPBE": 0.64}, "agreement": "The slab's 3 methods with dispersion agree on the sign, and span 0.32 eV, or 36% of r²SCAN+rVV10's value. RPBE, without dispersion, has the opposite sign to r²SCAN+rVV10."}, {"quantity": "reaction energy", "definition": "The energy of the products apart less that of the reactants apart. It's negative where the step releases energy. The surface after was relaxed from this path's end, and may not be in its lowest form.", "eV": {"r²SCAN+rVV10": -0.54, "HSE06-D3(BJ)": -0.57, "rev-vdW-DF2": -0.44, "RPBE": -0.26}, "agreement": "The slab's 3 methods with dispersion agree on the sign, and span 0.13 eV, or 24% of r²SCAN+rVV10's value. RPBE, without dispersion, has the same sign as r²SCAN+rVV10."}, {"quantity": "reaction energy to the lowest product found", "definition": "The same equation's energy, to the lowest product of a separate search over sites and conformers, which a learned potential proposed and DFT relaxed. No path to that product was calculated. This case's series take this value. Its route or site, before it relaxed: at an OH bonded to one Ga, with that group's own hydrogen. In it O66 is bonded to Si106 and Ga81; Si106 is bonded to H107, H109, H108 and O66.", "eV": {"r²SCAN+rVV10": -0.65, "HSE06-D3(BJ)": -0.71, "rev-vdW-DF2": -0.6, "RPBE": -0.43}, "agreement": "The slab's 3 methods with dispersion agree on the sign, and span 0.11 eV, or 17% of r²SCAN+rVV10's value. RPBE, without dispersion, has the same sign as r²SCAN+rVV10."}, {"quantity": "reaction energy before anything leaves", "definition": "The energy of the path's end less that of the reactants apart.", "eV": {"r²SCAN+rVV10": -1.23, "HSE06-D3(BJ)": -1.29, "rev-vdW-DF2": -1.02, "RPBE": 0.11}, "agreement": "The slab's 3 methods with dispersion agree on the sign, and span 0.27 eV, or 22% of r²SCAN+rVV10's value. RPBE, without dispersion, has the opposite sign to r²SCAN+rVV10."}, {"quantity": "desorption energy of what leaves", "definition": "The energy of the products apart less that of the path's end. It includes the surface's relaxation afterwards, and no barrier to it was searched for.", "eV": {"r²SCAN+rVV10": 0.69, "HSE06-D3(BJ)": 0.72, "rev-vdW-DF2": 0.58, "RPBE": -0.37}, "agreement": "The slab's 3 methods with dispersion agree on the sign, and span 0.14 eV, or 20% of r²SCAN+rVV10's value. RPBE, without dispersion, has the opposite sign to r²SCAN+rVV10."}], "rate_constants": {"about": "log₁₀ of rates in s⁻¹ over one saddle at one site, by harmonic transition-state theory. Each takes its method's energies, and r²SCAN+rVV10's quantum vibrations of the atoms that the zero-point terms cover, with those under 50 cm⁻¹ raised to that. The spread is that of the methods with dispersion. It isn't the whole error, since tunnelling, other paths, anharmonic motion and the other atoms' entropy are left out. None is given where a barrier is too low for the theory, or from a molecule that the method binds by under 3kT. They haven't been checked against measurements, and aren't rates of growth or etching.", "tables": [{"of": "From the adsorbed complex over the saddle. The molecule can desorb instead, so this doesn't rank gases by how readily they react. ", "rates": [{"celsius": 100, "log10_per_second": {"r²SCAN+rVV10": 1.0, "HSE06-D3(BJ)": 0.4, "rev-vdW-DF2": 3.5, "RPBE": null}, "spread_in_decades": 3.1}, {"celsius": 200, "log10_per_second": {"r²SCAN+rVV10": 3.1, "HSE06-D3(BJ)": 2.6, "rev-vdW-DF2": 5.1, "RPBE": null}, "spread_in_decades": 2.5}, {"celsius": 300, "log10_per_second": {"r²SCAN+rVV10": 4.5, "HSE06-D3(BJ)": 4.1, "rev-vdW-DF2": 6.1, "RPBE": null}, "spread_in_decades": 2.0}, {"celsius": 400, "log10_per_second": {"r²SCAN+rVV10": 5.5, "HSE06-D3(BJ)": 5.1, "rev-vdW-DF2": 6.9, "RPBE": null}, "spread_in_decades": 1.8}]}, {"of": "Backwards from the path's end over the saddle. The molecule can desorb instead, so this doesn't rank gases by how readily they react.", "rates": [{"celsius": 100, "log10_per_second": {"r²SCAN+rVV10": -3.5, "HSE06-D3(BJ)": -3.1, "rev-vdW-DF2": -0.5, "RPBE": null}, "spread_in_decades": 3.0}, {"celsius": 200, "log10_per_second": {"r²SCAN+rVV10": -0.4, "HSE06-D3(BJ)": -0.1, "rev-vdW-DF2": 1.9, "RPBE": null}, "spread_in_decades": 2.3}, {"celsius": 300, "log10_per_second": {"r²SCAN+rVV10": 1.6, "HSE06-D3(BJ)": 1.9, "rev-vdW-DF2": 3.5, "RPBE": null}, "spread_in_decades": 1.9}, {"celsius": 400, "log10_per_second": {"r²SCAN+rVV10": 3.0, "HSE06-D3(BJ)": 3.2, "rev-vdW-DF2": 4.6, "RPBE": null}, "spread_in_decades": 1.6}]}]}, "notes": ["Where two minima follow each other on the path, the saddle between them wasn't located. They can differ in conformation or in bonding.", "HSE06-D3(BJ)'s exact exchange is on VASP's coarser grid (PRECFOCK = Fast). "], "states": {"about": "All of these are r²SCAN+rVV10's, unless a key names another method. An atom's number is its place in the cell, and a bonded neighbour is any atom within about 1.3 times the sum of the covalent radii, which at a saddle can be a mere contact. Energies count from the surface before the step, with any arriving gas far away. An imaginary wavenumber is from DFT's curvature along a direction that the optimiser's model gave, so its size is roughly a lower limit. Stiff vibrations are the harmonic ones above 1300 cm⁻¹, of the atoms around the reacting bonds alone. A slab's gap and edges are those of the whole thin slab at its k-points, surface states and underside included, so they aren't the material's own. Where a molecule has no bound empty level, its LUMO is a state of its box. The dipole is the whole cell's, and is positive where its positive end is on top. Bader's charges are from VASP's smooth valence density, in basins that critic2 found, and in tests lay up to 0.23 e from those of our DFT code (about 6% of Si's, and 10% of H's). ", "in_order": [{"state": "the surface before the step", "is": "a minimum", "lengths_Å": {"O100–H101": 0.97, "H95–O100": 3.72, "O94–H95": 0.96}, "stiff_vibrations_per_cm": [3692, 3812], "bonded_neighbours_Å": {"O94": "H95 0.96, Zn62 1.96, Zn73 2.00", "H95": "O94 0.96", "O100": "H101 0.97, In63 2.11, Zn75 2.16", "H101": "O100 0.97"}, "bader_charges_e": {"O94": -1.27, "H95": 0.61, "O100": -1.29, "H101": 0.64}, "gap_eV": {"r²SCAN+rVV10": 1.87, "HSE06-D3(BJ)": 3.0}, "band_edges_from_the_vacuum_eV": {"r²SCAN+rVV10": {"highest_filled": -5.87, "lowest_empty": -4.0}, "HSE06-D3(BJ)": {"highest_filled": -6.69, "lowest_empty": -3.68}}, "dipole_e_Å": -0.35}, {"state": "the arriving gas", "is": "a molecule of Si₃NH₉", "lengths_Å": {"Si106–N111": 1.73}, "stiff_vibrations_per_cm": [2213, 2215, 2219], "bonded_neighbours_Å": {"Si106": "H109 1.48, H108 1.48, H107 1.48, N111 1.73", "N111": "Si110 1.73, Si112 1.73, Si106 1.73"}, "bader_charges_e": {"Si106": 2.74, "N111": -2.33}, "homo_lumo_gap_eV": {"r²SCAN+rVV10": 5.71, "HSE06-D3(BJ)": 6.39}}, {"state": "the adsorbed complex", "is": "a minimum off the path, the lowest that was found with the gas whole, which may lie at another site", "energy_eV": -0.89, "lengths_Å": {"Si106–N111": 1.74, "Si112–O66": 2.01, "N111–H105": 1.84}, "stiff_vibrations_per_cm": [2198, 2204, 2207, 3701, 3809], "bonded_neighbours_Å": {"O66": "H102 0.99, Ga81 1.83, Si112 2.01", "H105": "O76 0.99", "Si106": "H107 1.48, H109 1.49, H108 1.49, N111 1.74", "N111": "Si110 1.72, Si106 1.74, Si112 1.87", "Si112": "H116 1.48, H118 1.49, H117 1.49, N111 1.87, O66 2.01"}, "bader_charges_e": {"O66": -1.38, "H105": 0.65, "Si106": 2.72, "N111": -2.29, "Si112": 2.78, "sum over the atoms from the gas": 0.04}, "gap_eV": {"r²SCAN+rVV10": 1.86, "HSE06-D3(BJ)": 3.0}, "dipole_e_Å": -0.43, "other_bonds_since_the_reactants": "O66–Si112 formed"}, {"state": "the path's start", "is": "a minimum", "energy_eV": -0.74, "lengths_Å": {"H101–N111": 4.28, "Si106–O94": 2.94, "O100–H101": 0.96, "H95–O100": 1.8, "Si106–N111": 1.74, "O94–H95": 0.98}, "other_bonds_since_the_reactants": "Zn75–O100 parted"}, {"state": "intermediate 1", "is": "a minimum", "energy_eV": -0.06, "lengths_Å": {"H101–N111": 1.78, "Si106–O94": 1.88, "O100–H101": 1.01, "H95–O100": 1.03, "Si106–N111": 1.83, "O94–H95": 1.57}, "other_bonds_since_the_reactants": "Zn75–O100 parted"}, {"state": "the saddle", "is": "a saddle", "energy_eV": -0.03, "lengths_Å": {"H101–N111": 1.38, "Si106–O94": 1.81, "O100–H101": 1.15, "H95–O100": 0.98, "Si106–N111": 1.88, "O94–H95": 1.9}, "angles_deg": {"O100–H101–N111": 167, "Si106–N111–H101": 110, "N111–Si106–O94": 91, "H95–O94–Si106": 110}, "imaginary_wavenumber_per_cm": 440, "stiff_vibrations_per_cm": [1306, 1751, 1825, 1992, 2071, 3428], "bonded_neighbours_Å": {"O94": "Si106 1.81, Zn62 1.92, Zn73 1.92", "H95": "O100 0.98", "O100": "H95 0.98, H101 1.15, In63 2.13", "H101": "O100 1.15", "Si106": "H109 1.51, H107 1.52, H108 1.55, O94 1.81, N111 1.88", "N111": "Si110 1.76, Si112 1.77, Si106 1.88"}, "bader_charges_e": {"O94": -1.4, "H95": 0.65, "O100": -1.29, "H101": 0.59, "Si106": 2.82, "N111": -2.21}, "gap_eV": {"r²SCAN+rVV10": 1.05, "HSE06-D3(BJ)": 1.79}, "dipole_e_Å": -0.89, "other_bonds_since_the_reactants": "Zn75–O100 parted"}, {"state": "the path's end", "is": "a minimum", "energy_eV": -1.23, "lengths_Å": {"H101–N111": 1.02, "Si106–O94": 1.63, "O100–H101": 2.21, "H95–O100": 0.96, "Si106–N111": 3.49, "O94–H95": 3.64}, "stiff_vibrations_per_cm": [2161, 2192, 2198, 3427, 3789], "bonded_neighbours_Å": {"O94": "Si106 1.63, Zn62 1.94, Zn73 2.02", "H95": "O100 0.96", "O100": "H95 0.96, In63 2.12, Zn75 2.24", "H101": "N111 1.02", "Si106": "H108 1.49, H109 1.49, H107 1.49, O94 1.63", "N111": "H101 1.02, Si112 1.73, Si110 1.73"}, "bader_charges_e": {"O94": -1.5, "H95": 0.62, "O100": -1.29, "H101": 0.48, "Si106": 2.78, "N111": -2.03}, "gap_eV": {"r²SCAN+rVV10": 2.03, "HSE06-D3(BJ)": 3.17}, "dipole_e_Å": -0.39}, {"state": "the surface after the step", "is": "a minimum", "lengths_Å": {"Si106–O94": 1.63, "H95–O100": 0.96, "O94–H95": 3.14}, "stiff_vibrations_per_cm": [2158, 2167, 2219, 3817], "bonded_neighbours_Å": {"O94": "Si106 1.63, Zn62 1.95, Zn73 2.01", "H95": "O100 0.96", "O100": "H95 0.96, In63 2.10, Zn75 2.18", "Si106": "H109 1.48, H107 1.49, H108 1.49, O94 1.63"}, "bader_charges_e": {"O94": -1.5, "H95": 0.63, "O100": -1.31, "Si106": 2.78}, "gap_eV": {"r²SCAN+rVV10": 1.99, "HSE06-D3(BJ)": 3.13}, "band_edges_from_the_vacuum_eV": {"r²SCAN+rVV10": {"highest_filled": -5.99, "lowest_empty": -4.0}, "HSE06-D3(BJ)": {"highest_filled": -6.79, "lowest_empty": -3.66}}, "dipole_e_Å": -0.34}, {"state": "the leaving gas", "is": "a molecule of Si₂NH₇", "lengths_Å": {"H101–N111": 1.01}, "stiff_vibrations_per_cm": [3540], "bonded_neighbours_Å": {"H101": "N111 1.01", "N111": "H101 1.01, Si112 1.72, Si110 1.72"}, "bader_charges_e": {"H101": 0.45, "N111": -1.99}, "homo_lumo_gap_eV": {"r²SCAN+rVV10": 5.83, "HSE06-D3(BJ)": 6.37}}]}, "structures": {"about": "Positions in Å of the reacting groups and the atoms that hold them, with the vacuum along +z. The slab is periodic in its plane, so two bonded atoms may be printed a cell apart. The minima and saddles are r²SCAN+rVV10's.", "the path's start": "Zn62 9.53 11.10 15.81; In63 12.66 13.35 16.13; Zn73 10.28 8.54 16.47; Zn75 12.71 10.21 15.06; O94 10.14 10.22 17.44; H95 11.01 10.65 17.58; O100 12.51 11.61 17.27; H101 13.09 11.56 18.04; Si106 8.09 11.20 19.30; H107 7.61 11.00 17.91; H108 6.86 11.50 20.10; H109 8.72 9.99 19.86; Si110 8.52 14.09 18.79; N111 9.15 12.57 19.37; Si112 10.68 12.49 20.18; H113 7.33 14.47 19.58; H114 9.63 15.07 18.91; H115 8.13 13.88 17.37; H116 11.24 11.12 20.09; H117 11.63 13.45 19.56; H118 10.57 12.85 21.62", "the saddle": "Zn62 9.52 11.12 15.79; In63 12.65 13.47 16.17; Zn73 10.20 8.60 16.56; Zn75 12.64 10.13 14.93; O94 10.20 10.33 17.40; H95 11.82 11.33 17.47; O100 12.13 12.20 17.80; H101 11.16 12.38 18.40; Si106 9.24 10.58 18.91; H107 7.95 10.58 18.10; H108 8.47 10.81 20.23; H109 9.89 9.33 19.46; Si110 8.93 13.63 18.71; N111 10.00 12.29 19.14; Si112 10.56 12.42 20.81; H113 7.86 13.80 19.72; H114 9.78 14.85 18.66; H115 8.32 13.38 17.39; H116 11.13 11.12 21.23; H117 11.63 13.45 20.82; H118 9.48 12.85 21.73", "the path's end": "Zn62 9.54 11.07 15.79; In63 12.70 13.39 16.09; Zn73 10.20 8.36 16.10; Zn75 12.72 10.30 15.19; O94 9.49 9.83 17.28; H95 12.76 11.32 17.91; O100 12.39 11.52 17.04; H101 10.66 12.43 18.09; Si106 9.03 9.70 18.84; H107 7.96 10.69 19.15; H108 10.16 9.93 19.77; H109 8.49 8.34 19.09; Si110 8.94 13.98 18.68; N111 10.31 12.95 18.89; Si112 11.17 12.71 20.37; H113 8.14 13.97 19.93; H114 9.37 15.38 18.43; H115 8.11 13.51 17.54; H116 12.35 11.85 20.08; H117 11.64 14.01 20.91; H118 10.34 12.07 21.42"}, "notes_on_the_results": {"doubts": ["Intermediate 1 lies 0.69 eV above the path's start. No path up to it was converged, so a higher saddle may lie there."]}, "run_times": ["search for the step's paths with the learned potential PET-MAD and D3(BJ), 2 runs (118 atoms): 5,637 to 6,117 s each on 16 vCPUs (AMD EPYC).", "first guesses at the step's saddles with the learned potential PET-MAD and D3(BJ), 2 runs (118 atoms): 508 to 518 s each on 16 vCPUs (AMD EPYC).", "searches for saddles and their ends with a learned potential, and not DFT, 6 runs (118 atoms): 32 to 303 s each on one shared H100.", "turning groups about their bonds, with no energies, 2 runs: 2 to 4 s each on 4 vCPUs (AMD EPYC, Intel Xeon).", "relaxations with a learned potential, and not DFT, 3 runs (108 to 118 atoms): 23 to 26 s each on one shared H100.", "checks of the proposed structures with the learned potential PET-MAD and D3(BJ), 3 runs (118 atoms): 42 to 1,743 s each on 8 vCPUs (AMD EPYC, Intel Xeon).", "r²SCAN+rVV10 relaxation in VASP, with the learned potential PET-MAD choosing the steps, 16 runs (105 to 118 atoms): 792 to 3,356 s each on 32 vCPUs (AMD EPYC, Intel Xeon).", "r²SCAN+rVV10 single point in VASP, after a rough start in RPBE, 20 runs (105 to 118 atoms): 662 to 1,829 s each on 32 vCPUs (AMD EPYC, Intel Xeon).", "r²SCAN+rVV10 relaxation of a molecule in VASP, with the learned potential PET-MAD choosing the steps, 4 runs (10 to 13 atoms): 102 to 162 s each on 8 vCPUs (AMD EPYC, Intel Xeon).", "r²SCAN+rVV10 single point of a molecule in VASP, after a rough start in RPBE, 4 runs (10 to 13 atoms): 106 to 125 s each on 8 vCPUs (AMD EPYC, Intel Xeon).", "r²SCAN+rVV10 search for saddles and their ends in VASP, with the learned potential PET-MAD choosing the steps, 4 runs (118 atoms): 3,171 to 86,458 s each on 32 vCPUs (AMD EPYC).", "search for the lowest product with the learned potential PET-MAD and D3(BJ) (118 atoms): 532 s on 16 vCPUs (AMD EPYC).", "relaxations with the learned potential PET-MAD and D3(BJ) (108 atoms): 161 s on 16 vCPUs (AMD EPYC).", "rev-vdW-DF2 single point of a molecule in VASP, after a rough start in RPBE, 2 runs (10 to 13 atoms): 69 to 75 s each on 8 vCPUs (Intel Xeon).", "RPBE single point of a molecule in VASP, after a rough start in RPBE, 2 runs (10 to 13 atoms): 52 to 53 s each on 8 vCPUs (AMD EPYC, Intel Xeon).", "HSE06-D3(BJ) single point of a molecule in VASP, after a rough start in RPBE, 2 runs (10 to 13 atoms): 43 to 58 s each on 8 vCPUs (Intel Xeon).", "rev-vdW-DF2 single point in VASP, after a rough start in RPBE, 6 runs (105 to 118 atoms): 576 to 2,082 s each on 16 vCPUs (AMD EPYC, Intel Xeon).", "RPBE single point in VASP, after a rough start in RPBE, 6 runs (105 to 118 atoms): 336 to 577 s each on 16 vCPUs (AMD EPYC, Intel Xeon).", "HSE06-D3(BJ) single point in VASP, after a rough start in RPBE, 6 runs (105 to 118 atoms): 1,028 to 2,297 s each on 32 vCPUs (AMD EPYC, Intel Xeon).", "r²SCAN+rVV10 force constants by finite differences in VASP, 8 runs (105 to 118 atoms): 4,978 to 26,232 s each on 32 vCPUs (AMD EPYC, Intel Xeon).", "r²SCAN+rVV10 force constants by finite differences in VASP, 4 runs (10 to 13 atoms): 951 to 4,261 s each on 8 vCPUs (AMD EPYC)."]}